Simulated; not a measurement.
{"formula": "Cu3N", "space_group": "Pm-3m", "property": "the phonon spectrum, its stability, and the vibrational entropy and zero-point energy", "method": {"name": "harmonic phonons, starting from the crystal as relaxed in r²SCAN", "program": "dft", "settings": {"functional": "r2SCAN"}, "run_in": "r²SCAN", "by_quantity": ["standard entropy: r²SCAN, harmonic, at 298 K", "heat capacity: r²SCAN, harmonic, at constant volume, at 298 K", "highest phonon at Γ without LO–TO splitting: r²SCAN, harmonic"], "in_general": "Force constants come from frozen waves, after relaxing the crystal again if the functional is another, and the LO–TO splitting from Born charges. Anharmonicity is left out, so a structure that heat keeps stable can have imaginary modes. Soft modes depend strongly on the cell, and therefore on the functional. Nine in ten simple crystals' entropies lie within 6% of measured ones (76 tests; CRC Handbook; Robie and Hemingway, 1995). The DFT code gives the forces and Born charges. Our own scripts find the force constants and frequencies at the calculated wavevectors. phonopy interpolates between them, and the scripts sum over its modes."}, "notes": ["Dispersion: every mode's frequency in cm⁻¹ along three lines from Γ, in the reciprocal axes of the conventional cell, up to the wave that doubles the primitive cell. A point with * is interpolated."], "caution": "Some of these results are doubtful; see the notes after them.", "values": {"has_no_imaginary_phonon_by_r²SCAN": true, "lowest_optical_phonon_at_Γ_(negative_if_imaginary)_by_r²SCAN_in_cm⁻¹": 93, "highest_phonon_at_Γ_without_the_LO_shift_by_r²SCAN_in_cm⁻¹": 668, "lowest_phonon_among_the_waves_that_double_the_cell_(negative_if_imaginary)_by_r²SCAN_in_cm⁻¹": 50, "most_imaginary_phonon_(negative_or_0_if_there_is_none)_by_r²SCAN_in_cm⁻¹": 0, "top_of_the_phonon_spectrum_by_r²SCAN_in_cm⁻¹": 668, "mean_phonon_frequency_by_r²SCAN_in_cm⁻¹": 263, "ratio_of_the_lowest_phonon_gap's_upper_edge_to_its_lower_(1_if_there_is_no_gap)_by_r²SCAN": 1.71, "zero-point_energy_by_r²SCAN_in_meV_per_atom": 49.0, "vibrational_entropy_at_298_K_by_r²SCAN_in_J/(K·mol_of_atoms)": 30.0, "harmonic_heat_capacity_at_298_K_by_r²SCAN_in_J/(K·mol_of_atoms)": 20.9}, "structure": {"cell": {"a": 3.788}, "sites": [["Cu", "3c", 0, 0.5, 0.5], ["N", "1b", 0.5, 0.5, 0.5]], "relaxed_in": "r²SCAN", "starting_structure": "a measured one from the Crystallography Open Database"}, "notes_on_the_results": {"notes": ["Harmonic phonons with r²SCAN, by frozen waves at 5 distinct wavevectors, interpolated by phonopy from a superlattice that is at least 10 Å across. With so small a gap the electrons are smeared by 0.15 eV, as a metal's are, which can put some of them across it. The band gap in r²SCAN is too small for Born charges, so the LO–TO splitting is left out near Γ, and the top of each band of modes may be too low.", "Stability: no mode is imaginary at the wavevectors that were calculated, and the interpolation finds none between them, though it can miss a weak instability to a uniform strain.", "At Γ the optical modes are at 93 (×3), 158 (×3) and 668 (×3) cm⁻¹. No mode elsewhere is higher.", "On the zone's boundary, where a wave doubles the cell, the lowest mode at each point is 50 cm⁻¹ at X, 72 cm⁻¹ at M and 73 cm⁻¹ at R. The softest has 93% of its kinetic energy on Cu, and moves the atoms mostly across the wavevector. Cu moves furthest.", "Branches, with each element's share of their kinetic energy: 9 from 0 to 351 cm⁻¹ (96% Cu); 3 from 600 to 668 cm⁻¹ (89% N, 11% Cu). The gap between them is 249 cm⁻¹ wide, and the frequency of its upper edge is 1.71 times that of its lower edge.", "The mean frequency is 263 cm⁻¹. By element it is 156 for Cu and 587 for N. At 298 K the root-mean-square displacement along one axis is 0.106 Å for Cu and 0.080 Å for N.", "The zero-point energy is 49.0 meV per atom, and the vibrational free energy, with it, is 0 meV per atom at 298 K, −121 at 600 K and −338 at 1000 K. At 298 K the entropy is 30.0 and the heat capacity at constant volume 20.9 J/(K·mol of atoms), which is 84% of 3R. These leave out anharmonicity and thermal expansion.", "Along (ζ, 0, 0), ζ = 0: 0 (×3), 93 (×3), 158 (×3), 668 (×3); ζ = 1/8*: 19 (×2), 65, 92, 95 (×2), 157 (×2), 175, 664, 666 (×2); ζ = 1/4*: 35 (×2), 89, 95, 101 (×2), 153 (×2), 228, 652, 662 (×2); ζ = 3/8*: 46 (×2), 86, 103, 110 (×2), 147 (×2), 282, 637, 658 (×2); ζ = 1/2: 50 (×2), 85, 105, 116 (×2), 142 (×2), 305, 629, 656 (×2).", "Along (ζ, ζ, 0), ζ = 0: as above; ζ = 1/8*: 28, 58, 74, 91, 97, 97, 156, 168, 181, 661, 663, 664; ζ = 1/4*: 56, 82, 90, 92, 105, 121, 149, 206, 244, 644, 648, 655; ζ = 3/8*: 76, 85, 94, 94, 113, 135, 140, 254, 304, 623, 625, 645; ζ = 1/2: 72, 94 (×2), 108, 117 (×2), 146, 276, 329, 613 (×2), 640.", "Along (ζ, ζ, ζ), ζ = 0: as above; ζ = 1/8*: 60 (×2), 84, 90, 99 (×2), 167 (×2), 187, 659 (×2), 662; ζ = 1/4: 81 (×2), 84, 119 (×2), 124, 204 (×2), 259, 637 (×2), 643; ζ = 3/8*: 77, 77 (×2), 138 (×2), 140, 254 (×2), 324, 612 (×2), 615; ζ = 1/2: 73 (×3), 144 (×3), 277 (×2), 351, 600 (×3)."], "on_the_method": {"caveats": ["The band gap in r²SCAN is too small for Born charges, so the LO–TO splitting is left out near Γ, and the top of each band of modes may be too low."]}}, "run_times": {"this_calculation": ["r²SCAN single point (4 atoms, 3,456 k-points): 8 s on 4 vCPUs (AMD EPYC).", "r²SCAN single point, 9 runs: from 20 s (4 atoms, 3,456 k-points) to 1.7 min (16 atoms, 864 k-points) on 16 vCPUs (AMD EPYC), summing to 7.2 min.", "phonopy, phonon spectrum and thermal properties from given force constants (4 atoms): 1 s on 4 vCPUs (Intel Xeon).", "phonopy, phonon dispersion from given force constants (4 atoms): 2 s on 4 vCPUs (Intel Xeon).", "Together these used 1.9 vCPU-hours."]}}